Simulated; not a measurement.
{"formula": "Ac6MoO12", "space_group": "R-3", "property": "effective masses", "method": {"name": "r²SCAN without spin–orbit coupling or phonons, as the bare bands' conductivity masses, averaged over each edge's carriers at 300 K", "program": "The DFT code and BoltzTraP2 26.3.1"}, "notes": ["A carrier's mass is the harmonic mean over directions.", "The distance to the next band is the least at one k-point, among the states within 0.1 eV of the edge.", "Spin–orbit coupling on its heavy atoms can change the masses markedly.", "Coordinates of k are in the reciprocal axes of the conventional cell.", "The remaining notes are on the crystal's structure and ground state.", "The gap in r²SCAN is typically 20 to 30% too narrow, by our tests."], "caution": "Some of these results are doubtful; see the notes after them.", "structure": {"cell": {"a": 10.632, "c": 10.245}, "sites": [["Ac", "18f", 0.0498, 0.2562, 0.651], ["Mo", "3a", 0, 0, 0], ["O", "18f", 0.0391, 0.1703, 0.8964], ["O", "18f", 0.0404, 0.2288, 0.4061]], "relaxed_in": "r²SCAN", "starting_structure": "a calculated one from the Alexandria database"}, "values": {"electron_mass_mₑ": 8.9, "electron_masses_by_direction_mₑ": {"in the ab plane": 11, "along c": 6.6}, "electron_density_of_states_mass_mₑ": 12, "effective_density_of_conduction_states_at_300_K_per_cm3": 9.8e+20, "conduction_bottom_at": "zone-boundary point k = (0.5, 0.5, 0)", "distance_to_the_next_conduction_band_eV": 0.05, "hole_mass_mₑ": 5.9, "hole_masses_by_direction_mₑ": {"in the ab plane": 5.0, "along c": 9.1}, "hole_density_of_states_mass_mₑ": 14, "effective_density_of_valence_states_at_300_K_per_cm3": 1.3e+21, "valence_top_at": "near k = (0.46, −0.41, 0.03)", "distance_to_the_next_valence_band_eV": 0.0}, "ground_state": {"method": "r²SCAN", "program": "dft", "energy_above_hull_meV_per_atom": 31, "magnetic_order": "none"}, "notes_on_the_results": {"on_the_method": {"known_error": "We have no test on bands as narrow as its electrons' and holes', whose masses depend strongly on the functional, and whose real carriers often hop as small polarons."}}, "run_times": {"this_property": ["r²SCAN single point with band energies, 5 runs (19 atoms, 54 k-points): from 25 s (bands at 32 k-points) to 81 s (bands at 320 k-points) on 16 vCPUs (Intel Xeon), summing to 5.1 min.", "r²SCAN single point with band energies (19 atoms, 54 k-points, bands at 1 k-point): 30 s on 4 vCPUs (Intel Xeon).", "BoltzTraP2, band interpolation and Boltzmann transport (19 atoms, 10 bands, 496 irreducible k-points): 4 s on 4 vCPUs (AMD EPYC).", "Together these used 84 vCPU-minutes."]}}